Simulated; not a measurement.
{"fragment": "HCOOH", "formula": "CH2O2", "covered_by": "cod*, 2 in the cell, or 1.3 a nm²", "abbreviations": {"cod": "1,5-cyclooctadiene, C8H12"}, "face": "Ru(0001)", "about": "Part of a network of reactions for the thermal atomic layer deposition of Ru on itself. The slab was cut from the crystal at rev-vdW-DF2's lattice (a = 2.711, c = 4.276 Å), and is 6.4 Å thick, with its lowest 50% of atoms held. In rev-vdW-DF2's tests of this slab with Cl, CO and an adatom, a finer k-mesh than the energies' moved an energy of adsorption by up to 0.01 eV (0.5%), a wider cell (where the site was the same) by 0.01 eV (0.6%), and more held layers by 0.07 eV (3.3%), where the percentages are of those energies' mean size.", "method": "Plane-wave PAW DFT in our DFT code. rev-vdW-DF2 made the structures and vibrations, from starts that learned potentials proposed, and r²SCAN+rVV10, optB88-vdW and RPBE are single points on those structures. optB88-vdW is close kin to rev-vdW-DF2, so their agreement shows little. RPBE has no dispersion, so it binds large fragments too weakly, to the slab and to each other. A star marks what is adsorbed. Energies are electronic, with no zero-point energy unless they say so. PET-MAD ran with D3 dispersion. The slab is Ru100, with its lowest 50 atoms held, in a cell of 1.59 nm² by 25 Å, with a dipole correction. Its k-mesh is 2×2 shifted for structures and 3×3 shifted for energies, which are extrapolated from a Gaussian smearing of 0.2 eV. Each energy had a search for lower electronic states. rev-vdW-DF2's also tested for a magnet, and the other methods have spin only where it found one. In a bond or a structure the slab's atoms are marked (s) and the layer's (l), and z is from the slab's highest atom under the layer alone. Atoms count as bonded within 1.22 times the sum of their covalent radii plus 0.1 Å, and hollows of different stacking aren't told apart. Wavenumbers are with the slab held still, so by the reduced mass the stretch of a bond to one of its atoms is too low, by up to about half where that atom is much the lighter. The layer is held still too, so the stretch of a heavy atom's bond to one of its light atoms can be several times too low. The layer's copies are spectators, and whatever the equation names is added to them. Every structure has that same count, which stay whole on the slab but are arranged anew, and its energy is taken against the layer alone, as its own search arranged it, which needn't be the lowest way. What is added can squeeze the spectators into the rest of a small cell, which can cost more than on a wide face at this coverage. Only a metal atom that is added, bare or in a complex, may bond to spectators, and not if one of its ligands is their like. Any other bond to one counts as another species, and so as another step. Whether such a layer would form, or last at a process's temperature, isn't tested here.", "the_layer_alone_in_rev-vdW-DF2": {"copies_by_their_bonds": {"C to 2 Ru (×4); H to 1 Ru (×4)": 1, "C to 1 Ru (×4); H to 1 Ru (×2)": 1}}, "known_errors": ["Against 9 binding energies of H, O and small molecules on Ru, Rh and Ir, derived from measurements, the mean absolute error was 0.33 eV (29% of the mean size) in rev-vdW-DF2, 0.49 (43%) in r²SCAN+rVV10, 0.33 (29%) in optB88-vdW and 0.29 (25%) in RPBE. In rev-vdW-DF2, all of them were too strong. RPBE's error is mostly that of NH₃ and two alkanes, which it binds too weakly or not at all. In rev-vdW-DF2, 7 differences between them of over 0.2 eV (0.61 on average) were 25% off, and 100% had the right sign. So rev-vdW-DF2 missed our pass mark (0.2 eV and 25%, with differences under 50% off and 85% right in sign). Trends between faces are barely tested. No measured case had a halogen, a precursor or a large ligand, or was on Mo or a compound.", "That check is of clean faces. Among spectators only two values were checked, water's binding among O on Ru and CO's barrier to burning among O on Rh (with 0.44 of a layer, against the measured 0.5), and the mean absolute error was 0.18 eV (20% of the mean size) in rev-vdW-DF2, 0.33 (37%) in r²SCAN+rVV10, 0.18 (21%) in optB88-vdW and 0.27 (30%) in RPBE. These are too few for a pass.", "A lower arrangement may exist. A fragment that is no step's reactant has seldom had such a start.", "Of 161 random states and tops on covered faces, a search twice as long from another seed found one lower by over 0.1 eV for 29 (18%), by 1.12 eV at most, and only a higher one for 25. It found one for 1 of the 2 that had none.", "In 14 random cases with no spin in the narrower cells, VASP's r²SCAN+rVV10 gave the saddles' heights over their two ends within 0.008 eV of this program's on average (1.0% of their mean size), and 0.04 eV at worst."], "search": "The learned potential PET-MAD relaxed 73 starts, and then 32 changes to the lowest. Some were set aside, as it broke up (5 starts). Another learned potential relaxed the lowest again. DFT relaxed 4 of the proposed structures.", "reaction": "HCOOH(g) → HCOOH*", "its_energy_eV": {"covered": {"rev-vdW-DF2": -0.72, "r²SCAN+rVV10": -0.89, "optB88-vdW": -0.76, "RPBE": -0.02, "range": "0.87 eV, 146% of their mean size (0.17 eV without RPBE)", "signs": "too near zero to tell"}, "clean": {"rev-vdW-DF2": -0.84, "r²SCAN+rVV10": -1.02, "optB88-vdW": -0.86, "RPBE": -0.19}}, "rise_from_the_clean_face_eV": {"rev-vdW-DF2": 0.12, "r²SCAN+rVV10": 0.13, "optB88-vdW": 0.1, "RPBE": 0.17, "range": "0.07 eV, 54% of their mean size (0.03 eV without RPBE)", "signs": "agree"}, "in_rev-vdW-DF2": {"bonded": "O to 1 Ru", "bonded_on_the_clean_face": "O to 1 Ru", "bonds_to_the_slab_Å": {"O1–Ru(s)": [2.19]}, "own_bonds_Å": {"O1–C2": 1.23, "C2–H3": 1.1, "C2–O4": 1.31, "O4–H5": 1.04}, "bader_charge_e": -0.13, "bader_charges_e": {"O1": -1.14, "C2": 1.56, "H3": 0.08, "O4": -1.12, "H5": 0.49}, "work_function_eV": {"the_layer_alone": 3.68, "with_it": 3.46}, "wavenumbers_cm-1": "60 75 94 156 242 291 660 731 949 1152 1280 1348 1593 2470 2979", "to_the_nearest_spectators_Å": ["O4–H(l) 2.65", "O4–H(l) 3.55"], "structure_Å": "O1 0.00 0.00 1.75; C2 -0.68 0.46 2.67; H3 -0.39 0.27 3.72; O4 -1.77 1.19 2.56; H5 -1.98 1.32 1.55; Ru(s) -0.28 0.18 -0.41; H(l) -4.35 1.67 2.19; H(l) -0.99 4.64 2.87"}, "notes": ["Some of the clean face's values are from a cell of another width."], "run_times": ["a search for a fragment's layers with the learned potential PET-MAD (260 atoms): 7,534 s on 16 vCPUs (AMD EPYC).", "anneals by molecular dynamics, and relaxations with a learned potential, and not DFT (140 atoms): 61 s on one shared H100.", "relaxations with a learned potential, and not DFT, 2 runs (140 to 145 atoms): 1 to 2 s each on one shared H100.", "rev-vdW-DF2 relaxation of a slab in our DFT code, 9 runs (140 to 145 atoms): 209 to 499 s each on 16 vCPUs (AMD EPYC, Intel Xeon).", "rev-vdW-DF2 single point on a slab in our DFT code, with a search for lower electronic states, 3 runs (140 to 145 atoms): 154 to 1,228 s each on 16 vCPUs (AMD EPYC, Intel Xeon).", "a search for a fragment's poses with the learned potential PET-MAD (105 atoms): 618 s on 16 vCPUs (AMD EPYC).", "a search for a fragment's poses among spectators with the learned potential PET-MAD (145 atoms): 578 s on 16 vCPUs (Intel Xeon).", "r²SCAN+rVV10 single point on a slab in our DFT code, with a search for lower electronic states, 2 runs (140 to 145 atoms): 619 to 669 s each on 16 vCPUs (AMD EPYC, Intel Xeon).", "optB88-vdW single point on a slab in our DFT code, with a search for lower electronic states, 2 runs (140 to 145 atoms): 165 to 181 s each on 16 vCPUs (AMD EPYC, Intel Xeon).", "RPBE single point on a slab in our DFT code, with a search for lower electronic states, 2 runs (140 to 145 atoms): 106 to 331 s each on 16 vCPUs (AMD EPYC, Intel Xeon).", "rev-vdW-DF2 force constants of an adsorbate by finite differences in our DFT code (145 atoms): 1,373 s on 16 vCPUs (Intel Xeon)."]}